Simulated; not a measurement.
{"formula": "CoGa2Se4", "space_group": "P-3m1", "property": "orbital make-up of the electronic states", "method": {"name": "r²SCAN+rVV10, with Löwdin's projections of the states", "program": "our DFT code", "known_error": "In our tests on 61 crystals, our DFT code and VASP agreed within 0.05 eV on a centre and 1 point on a share nine times in ten, but another choice of orbitals often changes a share by 10 to 60% of itself, and typically moves a centre by 0.1 eV, or by 0.3 for an early metal's d and 0.7 for a metal's p."}, "notes": ["Our DFT code projects the states on free atoms' orbitals, made orthogonal by Löwdin's method, and our own script averages over energy, so counts and shares are approximate.", "A shell's centre is the mean energy of the middle 80% of its filled states, over all its element's atoms, and its marks are the means around their 10% and 90% points. Its count includes its share of the bonds, so a formally empty shell has one too.", "Energies are from the Fermi level, and states are counted down to −12 eV, or −17 for Ga 4s, Ga 4p and Se 4p. A shell may have gaps between its marks, so its centre is a mean and needn't be a level. Weight in a distant band can pull a mark far out, and the centre too.", "Densities of states are of both spins, and are converged to about 5%, except beside narrow peaks and in dips. Those at the Fermi level are averaged over about 0.1 eV, so beside a steep edge they take in its tail.", "The rest of the states lies in shells that aren't named, such as most elements' outer s, or in no orbital, as between the atoms. Most metals' empty p shells aren't projected on, so their neighbours' counts and shares take in part of that weight.", "These states are calculated without spin–orbit coupling, which would split Se 4p.", "The remaining notes are on the crystal's structure and ground state.", "Without a U, r²SCAN+rVV10 can turn an insulating sulfide or selenide with moments into a metal, as r²SCAN did GaV₄S₈ in our tests, though most such metals had no gap in HSE06 either.", "r²SCAN+rVV10 can give a metal moments that are too large, or that the real one lacks, and can choose the wrong order."], "caution": "The crystal's structure or ground state is in some doubt; see the notes after the results.", "structure": {"cell": {"a": 3.76, "c": 12.634}, "sites": [["Co", "1a", 0, 0, 0], ["Ga", "2d", "1/3", "2/3", 0.2801], ["Se", "2d", "1/3", "2/3", 0.0931], ["Se", "2d", "1/3", "2/3", 0.6299]], "relaxed_in": "r²SCAN+rVV10", "starting_structure": "a calculated one, made by putting other elements into a structure from the Materials Project or the Crystallography Open Database and relaxing it with the learned potential PET-OMat"}, "values": {"filled_shells": {"Co 3d": {"electrons_per_atom": 7.8, "centre_eV": -1.45, "lower_mark_eV": -3.8, "upper_mark_eV": -0.5}, "Ga 4s": {"electrons_per_atom": 1.1, "centre_eV": -8.24, "lower_mark_eV": -14.8, "upper_mark_eV": -4.2}, "Ga 4p": {"electrons_per_atom": 1.7, "centre_eV": null, "lower_mark_eV": null, "upper_mark_eV": -2.9}, "Se 4p": {"electrons_per_atom": 4.4, "centre_eV": -4.04, "lower_mark_eV": -7.0, "upper_mark_eV": -2.1}}, "states_at_the_fermi_level_per_eV_per_atom": 0.17, "mean_states_per_eV_per_atom_in_ranges_from_the_fermi_level": {"−1.5 to 0 eV": 0.61, "−0.3 to 0 eV": 0.2, "0 to 0.3 eV": 0.14, "0 to 1.5 eV": 0.16}, "shares_at_the_fermi_level_percent": {"Se 4p": 44, "Co 3d": 44, "Ga 4p": 5, "Ga 4s": 2, "the rest": 6}, "states_at_the_fermi_level_per_eV_per_atom_of_its_element": {"Co 3d": 0.51, "Ga 4s": 0.009, "Ga 4p": 0.029, "Se 4p": 0.13}}, "ground_state": {"method": "r²SCAN+rVV10", "program": "our DFT code", "energy_above_hull_meV_per_atom": 31, "magnetic_order": "ferromagnetic", "kind_of_order_is_decided_in_this_method": false}, "notes_on_the_results": {"notes": ["Part of Ga 4p lies far down, among the s bands, which pull its lower mark down to −14.6 eV, and can pull its centre too, which comes out at −6.92 eV, so neither is given as a value.", "Within 1.5 eV of the Fermi level the density of states, per eV and atom and averaged over about 0.1 eV, is highest (0.97) at −0.70 eV. It stays above half of that from −1.63 to −0.48 eV, which reaches beyond those 1.5 eV. Within 1.5 eV of the Fermi level it is lowest (0.11) at +1.00 eV.", "The remaining notes are on the crystal's structure and ground state.", "The crystal lies 31 meV per atom above another structure of this formula, one built by analogy with a form of MnGa₂Se₄, in space group I-4.", "The magnetic order is undecided, since the lowest states are too close to rank with confidence.", "The Co ions lie on a symmetry axis and, by a rough count from the net moment, may have their d level partly filled, and no run started from a Jahn–Teller distortion that alternates from ion to ion. So r²SCAN+rVV10 could have missed a gap that needs such a distortion, or an order of the orbitals or charges."]}, "run_times": {"this_property": ["Our DFT code, r²SCAN+rVV10 single point with density of states (7 atoms, 363 k-points, 2,400-point k-mesh for the density of states, spin-polarised): 30 s on 16 vCPUs (AMD EPYC)."]}}